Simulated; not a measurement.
{"formula": "CuMgPdO4", "space_group": "Imma", "property": "magnetic ordering temperature, exchange couplings and magnons", "method": {"name": "r²SCAN+U (U = 3 eV on Cu) fit to collinear orders' energies, with a classical Monte Carlo", "program": "The DFT code and UppASD 6.0.2", "known_error": "Our tests had too few crystals with such spins to give its error."}, "notes": ["These values belong to the calculated collinear order, which may well not be the real one, and another order would have others.", "The couplings are from the energies of collinear orders, with the relaxed crystal held. 15 runs were made, in cells of up to 28 atoms. The k-meshes have 32 to 72 points.", "Without a U, this fit gave KCuF₃ five times its measured temperature, so with spins on Cu its temperatures may be far too high.", "The model leaves out anisotropy, which can hold a collinear order against a small gain.", "The Curie–Weiss temperature is much rougher than an ordering temperature, and can have the wrong sign where couplings compete.", "A coupling's neighbours are the number of such pairs that an atom of its first site has, on average.", "With the same couplings, quantum spins S would have mean-field and Curie–Weiss temperatures (S + 1)/S times as large as these classical ones.", "With a U the couplings and magnons may still be too strong. Classical spins order too low, which can hide that in the temperature.", "The remaining notes are on the crystal's structure and ground state.", "In our tests on ten oxides and oxychlorides of divalent Cu, the gap in r²SCAN with a U missed measured ones by 0.4 eV on average, and was from 1.0 too narrow to 0.4 too wide.", "r²SCAN+U can choose the wrong magnetic order, or give one to a crystal that really has none.", "Where Cu is beyond divalent, the gap and the moments can be false: r²SCAN with a U gave both to LaCuO₃, whose films are paramagnetic metals (Wang et al., arXiv:2504.07369, 2025)."], "caution": "Some of these results are doubtful; see the notes after them.", "structure": {"cell": {"a": 5.764, "b": 5.964, "c": 8.981}, "sites": [["Cu", "4c", 0.25, 0.25, 0.25], ["Mg", "4e", 0, 0.25, 0.6542], ["Pd", "4a", 0, 0, 0], ["O", "8h", 0, 0.0267, 0.2232], ["O", "8i", 0.2308, 0.25, 0.9841]], "relaxed_in": "r²SCAN+U (U = 3 eV on Cu)", "starting_structure": "a calculated one from the Alexandria database"}, "values": {"neel_temperature_K": null, "mean_field_temperature_K": null, "curie_weiss_temperature_K": 12, "model_keeps_the_order": false, "magnon_bandwidth_meV": null, "mean_spins_with_what_they_induce_μB": {"Cu": 1.0}, "chief_couplings": [{"pair": "Cu–Cu", "distance_Å": 2.88, "neighbours": 2, "spins": "half opposed", "J_meV": 4.65}, {"pair": "Cu–Cu", "distance_Å": 5.39, "neighbours": 4, "spins": "half opposed", "J_meV": -0.04}, {"pair": "Cu–Cu", "distance_Å": 5.76, "neighbours": 2, "spins": "opposed", "J_meV": -2.73}, {"pair": "Cu–Cu", "distance_Å": 5.96, "neighbours": 2, "spins": "opposed", "J_meV": -0.53}, {"pair": "Cu–Cu", "distance_Å": 6.11, "neighbours": 4, "spins": "half opposed", "J_meV": 0.14}, {"pair": "Cu–Cu", "distance_Å": 6.11, "neighbours": 4, "spins": "half opposed", "J_meV": 0.03}, {"pair": "Cu–Cu", "distance_Å": 6.62, "neighbours": 4, "spins": "half opposed", "J_meV": -0.02}]}, "ground_state": {"method": "r²SCAN+U", "program": "dft", "energy_above_hull_meV_per_atom": 23, "magnetic_order": "antiferromagnetic"}, "notes_on_the_results": {"notes": ["They are fitted to E = −Σ J e·e over pairs of unit vectors, so a positive J favours parallel spins. There are 7 couplings, out to 6.6 Å, which take in those of longer bonds. The fit misses the energies by 0.02 meV per spin, where those energies span 12 meV per spin.", "All of one atom's couplings add up to: Cu +6.53 meV. In such a sum each counts as positive where it favours this order. In the model, parallel spins lie 1.7 meV per spin above this order, with the structure held.", "Cooled in UppASD, the model ends in a spiral or canted state, 1.0 meV per spin below this order. That gain is 23.5% of the cooled state's energy. In that state the Cu–Cu pairs at 2.88 Å that are opposed in this order have a mean cosine of +0.42, and the Cu–Cu pairs at 2.88 Å that are parallel in this order have a mean cosine of +0.42.", "In a classical Monte Carlo (UppASD) the cooled state orders at 8.9 K, against 33 K in mean field. Since that state isn't the collinear order that was calculated, neither of its temperatures is given as a value. In one direction its order has next to no stiffness, since its layers or chains are hardly coupled or since couplings cancel, and a lone layer or chain of such spins never quite orders. So the Monte Carlo's figure is only an estimate: the temperature at which the order spreads across the finite sample that was simulated, or across one of its layers. Whether and where the real crystal orders would depend on its anisotropy and on quantum fluctuations, which are left out."]}, "run_times": {"this_property": ["r²SCAN+U single point, 10 runs (28 atoms, 32 k-points, spin-polarised): 11 to 18 s each on 16 vCPUs (AMD EPYC), summing to 2.2 min.", "r²SCAN+U single point, 5 runs (spin-polarised): from 11 s (14 atoms, 72 k-points) to 26 s (28 atoms, 36 k-points) on 4 vCPUs (AMD EPYC), summing to 99 s.", "UppASD, classical Heisenberg Monte Carlo temperature scan with the model's ground state (4 spins and 44 couplings per cell, supercells of some thousands of spins): 43 s on 16 vCPUs (Intel Xeon).", "Together these used 54 vCPU-minutes."]}}